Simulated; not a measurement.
{"series": "exchange with a surface group, as the face changes (reaction: H₂(g) + CH₃* → H* + CH₄(g); crystal: InP; cover of the other sites: none; other atom's group: H; at a surface In atom)", "what_changes": "the face", "about": "These values are gathered from the members' own records, and the series may have further members that aren't given here. A pair of members is compared in the methods that have both. The methods disagree on it if two put it in opposite orders, each by more than any stated margin, and it's otherwise too close to tell if one is within that margin. Signs are counted likewise. A percentage is null where the mean size is within the margin. Agreement between methods doesn't show that they're right.", "quantities": [{"quantity": "the barrier from the lowest earlier minimum on the surface to the saddle, in eV", "methods_and_checks": ["Plane-wave PAW DFT on slabs in the DFT code, with no zero-point terms. A learned potential proposed the structures, r²SCAN+rVV10 converged them, and any other method is a single point on those. This sort of step hasn't been checked against measurements. Where 17 of our saddles' energies from the gas were set against experiments, mostly for small molecules on silicon and metals, r²SCAN+rVV10 was off by 0.38 eV on average (70% of their mean size), and too low in 16. On the same structures the error was 0.30 eV (55%) in rev-vdW-DF2, 0.28 eV (51%) in RPBE. RPBE has no dispersion term, so can put a state that dispersion binds, as it does a large adsorbed molecule, far too high. The methods' agreement is therefore also counted without it."], "members": [{"member": "(001)-2×4 with mixed dimers", "r²SCAN+rVV10": 1.81, "HSE06-D3(BJ)": 1.83, "rev-vdW-DF2": 1.82, "RPBE": 1.9, "ωB97M-V": 1.9}, {"member": "(110)", "r²SCAN+rVV10": 1.21, "HSE06-D3(BJ)": 1.31, "rev-vdW-DF2": 1.24, "RPBE": 1.36, "ωB97M-V": 1.54}, {"member": "(111)A-2×2", "r²SCAN+rVV10": 1.22, "HSE06-D3(BJ)": 1.29, "rev-vdW-DF2": 1.25, "RPBE": 1.39, "ωB97M-V": 1.53}], "agreement": {"margin": 0.03, "all methods but RPBE": {"on_each_member's_sign": {"agree": 3, "disagree": 0}, "on_each_pair's_order": {"agree": 2, "disagree": 0, "too_close_to_tell": 1}}, "all methods": {"on_each_member's_sign": {"agree": 3, "disagree": 0}, "on_each_pair's_order": {"agree": 2, "disagree": 0, "too_close_to_tell": 1}}, "HSE06-D3(BJ) against r²SCAN+rVV10": {"on_each_member's_sign": {"agree": 3, "disagree": 0}, "on_each_pair's_order": {"agree": 2, "disagree": 0, "too_close_to_tell": 1}, "mean_difference": 0.0633, "mean_absolute_difference_as_percent_of_the_mean_size": 4.5, "mean_absolute_difference_in_changes_between_members_as_percent_of_their_mean_size": 13.3}, "rev-vdW-DF2 against r²SCAN+rVV10": {"on_each_member's_sign": {"agree": 3, "disagree": 0}, "on_each_pair's_order": {"agree": 2, "disagree": 0, "too_close_to_tell": 1}, "mean_difference": 0.0233, "mean_absolute_difference_as_percent_of_the_mean_size": 1.7, "mean_absolute_difference_in_changes_between_members_as_percent_of_their_mean_size": 3.3}, "ωB97M-V against r²SCAN+rVV10": {"on_each_member's_sign": {"agree": 3, "disagree": 0}, "on_each_pair's_order": {"agree": 2, "disagree": 0, "too_close_to_tell": 1}, "mean_difference": 0.243, "mean_absolute_difference_as_percent_of_the_mean_size": 17.2, "mean_absolute_difference_in_changes_between_members_as_percent_of_their_mean_size": 40.0}, "RPBE against r²SCAN+rVV10": {"on_each_member's_sign": {"agree": 3, "disagree": 0}, "on_each_pair's_order": {"agree": 2, "disagree": 0, "too_close_to_tell": 1}, "mean_difference": 0.137, "mean_absolute_difference_as_percent_of_the_mean_size": 9.7, "mean_absolute_difference_in_changes_between_members_as_percent_of_their_mean_size": 13.3}}}, {"quantity": "the largest rise on the whole way from the reactants to the products, any desorption included, in eV", "methods_and_checks": ["Plane-wave PAW DFT on slabs in the DFT code, with no zero-point terms. A learned potential proposed the structures, r²SCAN+rVV10 converged them, and any other method is a single point on those. This sort of step hasn't been checked against measurements. Where 17 of our saddles' energies from the gas were set against experiments, mostly for small molecules on silicon and metals, r²SCAN+rVV10 was off by 0.38 eV on average (70% of their mean size), and too low in 16. On the same structures the error was 0.30 eV (55%) in rev-vdW-DF2, 0.28 eV (51%) in RPBE. RPBE has no dispersion term, so can put a state that dispersion binds, as it does a large adsorbed molecule, far too high. The methods' agreement is therefore also counted without it."], "members": [{"member": "(001)-2×4 with mixed dimers", "r²SCAN+rVV10": 1.81, "HSE06-D3(BJ)": 1.83, "rev-vdW-DF2": 1.82, "RPBE": 1.9, "ωB97M-V": 1.9}, {"member": "(110)", "r²SCAN+rVV10": 1.21, "HSE06-D3(BJ)": 1.31, "rev-vdW-DF2": 1.24, "RPBE": 1.42, "ωB97M-V": 1.54}, {"member": "(111)A-2×2", "r²SCAN+rVV10": 1.22, "HSE06-D3(BJ)": 1.29, "rev-vdW-DF2": 1.25, "RPBE": 1.42, "ωB97M-V": 1.53}], "agreement": {"margin": 0.03, "all methods but RPBE": {"on_each_member's_sign": {"agree": 3, "disagree": 0}, "on_each_pair's_order": {"agree": 2, "disagree": 0, "too_close_to_tell": 1}}, "all methods": {"on_each_member's_sign": {"agree": 3, "disagree": 0}, "on_each_pair's_order": {"agree": 2, "disagree": 0, "too_close_to_tell": 1}}, "HSE06-D3(BJ) against r²SCAN+rVV10": {"on_each_member's_sign": {"agree": 3, "disagree": 0}, "on_each_pair's_order": {"agree": 2, "disagree": 0, "too_close_to_tell": 1}, "mean_difference": 0.0633, "mean_absolute_difference_as_percent_of_the_mean_size": 4.5, "mean_absolute_difference_in_changes_between_members_as_percent_of_their_mean_size": 13.3}, "rev-vdW-DF2 against r²SCAN+rVV10": {"on_each_member's_sign": {"agree": 3, "disagree": 0}, "on_each_pair's_order": {"agree": 2, "disagree": 0, "too_close_to_tell": 1}, "mean_difference": 0.0233, "mean_absolute_difference_as_percent_of_the_mean_size": 1.7, "mean_absolute_difference_in_changes_between_members_as_percent_of_their_mean_size": 3.3}, "ωB97M-V against r²SCAN+rVV10": {"on_each_member's_sign": {"agree": 3, "disagree": 0}, "on_each_pair's_order": {"agree": 2, "disagree": 0, "too_close_to_tell": 1}, "mean_difference": 0.243, "mean_absolute_difference_as_percent_of_the_mean_size": 17.2, "mean_absolute_difference_in_changes_between_members_as_percent_of_their_mean_size": 40.0}, "RPBE against r²SCAN+rVV10": {"on_each_member's_sign": {"agree": 3, "disagree": 0}, "on_each_pair's_order": {"agree": 2, "disagree": 0, "too_close_to_tell": 1}, "mean_difference": 0.167, "mean_absolute_difference_as_percent_of_the_mean_size": 11.8, "mean_absolute_difference_in_changes_between_members_as_percent_of_their_mean_size": 20.0}}}, {"quantity": "the saddle's energy from the gas, in eV", "methods_and_checks": ["Plane-wave PAW DFT on slabs in the DFT code, with no zero-point terms. A learned potential proposed the structures, r²SCAN+rVV10 converged them, and any other method is a single point on those. This sort of step hasn't been checked against measurements. Where 17 of our saddles' energies from the gas were set against experiments, mostly for small molecules on silicon and metals, r²SCAN+rVV10 was off by 0.38 eV on average (70% of their mean size), and too low in 16. On the same structures the error was 0.30 eV (55%) in rev-vdW-DF2, 0.28 eV (51%) in RPBE. RPBE has no dispersion term, so can put a state that dispersion binds, as it does a large adsorbed molecule, far too high. The methods' agreement is therefore also counted without it."], "members": [{"member": "(001)-2×4 with mixed dimers", "r²SCAN+rVV10": 1.77, "HSE06-D3(BJ)": 1.75, "rev-vdW-DF2": 1.77, "RPBE": 1.92, "ωB97M-V": 1.84}, {"member": "(110)", "r²SCAN+rVV10": 1.11, "HSE06-D3(BJ)": 1.18, "rev-vdW-DF2": 1.16, "RPBE": 1.42, "ωB97M-V": 1.41}, {"member": "(111)A-2×2", "r²SCAN+rVV10": 1.16, "HSE06-D3(BJ)": 1.21, "rev-vdW-DF2": 1.21, "RPBE": 1.42, "ωB97M-V": 1.44}], "agreement": {"margin": 0.03, "all methods but RPBE": {"on_each_member's_sign": {"agree": 3, "disagree": 0}, "on_each_pair's_order": {"agree": 2, "disagree": 0, "too_close_to_tell": 1}}, "all methods": {"on_each_member's_sign": {"agree": 3, "disagree": 0}, "on_each_pair's_order": {"agree": 2, "disagree": 0, "too_close_to_tell": 1}}, "HSE06-D3(BJ) against r²SCAN+rVV10": {"on_each_member's_sign": {"agree": 3, "disagree": 0}, "on_each_pair's_order": {"agree": 2, "disagree": 0, "too_close_to_tell": 1}, "mean_difference": 0.0333, "mean_absolute_difference_as_percent_of_the_mean_size": 3.5, "mean_absolute_difference_in_changes_between_members_as_percent_of_their_mean_size": 13.6}, "rev-vdW-DF2 against r²SCAN+rVV10": {"on_each_member's_sign": {"agree": 3, "disagree": 0}, "on_each_pair's_order": {"agree": 3, "disagree": 0}, "mean_difference": 0.0333, "mean_absolute_difference_as_percent_of_the_mean_size": 2.5, "mean_absolute_difference_in_changes_between_members_as_percent_of_their_mean_size": 7.6}, "ωB97M-V against r²SCAN+rVV10": {"on_each_member's_sign": {"agree": 3, "disagree": 0}, "on_each_pair's_order": {"agree": 2, "disagree": 0, "too_close_to_tell": 1}, "mean_difference": 0.217, "mean_absolute_difference_as_percent_of_the_mean_size": 16.1, "mean_absolute_difference_in_changes_between_members_as_percent_of_their_mean_size": 34.8}, "RPBE against r²SCAN+rVV10": {"on_each_member's_sign": {"agree": 3, "disagree": 0}, "on_each_pair's_order": {"agree": 2, "disagree": 0, "too_close_to_tell": 1}, "mean_difference": 0.24, "mean_absolute_difference_as_percent_of_the_mean_size": 17.8, "mean_absolute_difference_in_changes_between_members_as_percent_of_their_mean_size": 24.2}}}, {"quantity": "the adsorption energy, in eV", "methods_and_checks": ["Plane-wave PAW DFT on slabs in the DFT code, with no zero-point terms. A learned potential proposed the structures, r²SCAN+rVV10 converged them, and any other method is a single point on those. This sort of step hasn't been checked against measurements. Where 17 of our saddles' energies from the gas were set against experiments, mostly for small molecules on silicon and metals, r²SCAN+rVV10 was off by 0.38 eV on average (70% of their mean size), and too low in 16. On the same structures the error was 0.30 eV (55%) in rev-vdW-DF2, 0.28 eV (51%) in RPBE. RPBE has no dispersion term, so can put a state that dispersion binds, as it does a large adsorbed molecule, far too high. The methods' agreement is therefore also counted without it."], "members": [{"member": "(001)-2×4 with mixed dimers", "r²SCAN+rVV10": -0.05, "HSE06-D3(BJ)": -0.08, "rev-vdW-DF2": -0.05, "RPBE": 0.02, "ωB97M-V": -0.07}, {"member": "(110)", "r²SCAN+rVV10": -0.1, "HSE06-D3(BJ)": -0.13, "rev-vdW-DF2": -0.07, "RPBE": 0.06, "ωB97M-V": -0.13}, {"member": "(111)A-2×2", "r²SCAN+rVV10": -0.06, "HSE06-D3(BJ)": -0.09, "rev-vdW-DF2": -0.05, "RPBE": 0.04, "ωB97M-V": -0.09}], "agreement": {"margin": 0.03, "all methods but RPBE": {"on_each_member's_sign": {"agree": 3, "disagree": 0}, "on_each_pair's_order": {"agree": 0, "disagree": 0, "too_close_to_tell": 3}}, "all methods": {"on_each_member's_sign": {"agree": 0, "disagree": 2, "too_close_to_tell": 1}, "on_each_pair's_order": {"agree": 0, "disagree": 1, "too_close_to_tell": 2}}, "HSE06-D3(BJ) against r²SCAN+rVV10": {"on_each_member's_sign": {"agree": 3, "disagree": 0}, "on_each_pair's_order": {"agree": 2, "disagree": 0, "too_close_to_tell": 1}, "mean_difference": -0.03, "mean_absolute_difference_as_percent_of_the_mean_size": 42.9, "mean_absolute_difference_in_changes_between_members_as_percent_of_their_mean_size": 0.0}, "rev-vdW-DF2 against r²SCAN+rVV10": {"on_each_member's_sign": {"agree": 3, "disagree": 0}, "on_each_pair's_order": {"agree": 0, "disagree": 0, "too_close_to_tell": 3}, "mean_difference": 0.0133, "mean_absolute_difference_as_percent_of_the_mean_size": 19.0, "mean_absolute_difference_in_changes_between_members_as_percent_of_their_mean_size": 60.0}, "ωB97M-V against r²SCAN+rVV10": {"on_each_member's_sign": {"agree": 3, "disagree": 0}, "on_each_pair's_order": {"agree": 2, "disagree": 0, "too_close_to_tell": 1}, "mean_difference": -0.0267, "mean_absolute_difference_as_percent_of_the_mean_size": 38.1, "mean_absolute_difference_in_changes_between_members_as_percent_of_their_mean_size": 20.0}, "RPBE against r²SCAN+rVV10": {"on_each_member's_sign": {"agree": 0, "disagree": 2, "too_close_to_tell": 1}, "on_each_pair's_order": {"agree": 0, "disagree": 1, "too_close_to_tell": 2}, "mean_difference": 0.11, "mean_absolute_difference_as_percent_of_the_mean_size": 157.1, "mean_absolute_difference_in_changes_between_members_as_percent_of_their_mean_size": 180.0}}}, {"quantity": "the reaction energy, in eV", "methods_and_checks": ["Plane-wave PAW DFT on slabs in the DFT code, with no zero-point terms. A learned potential proposed the structures, r²SCAN+rVV10 converged them, and any other method is a single point on those. This sort of step hasn't been checked against measurements. Where 17 of our saddles' energies from the gas were set against experiments, mostly for small molecules on silicon and metals, r²SCAN+rVV10 was off by 0.38 eV on average (70% of their mean size), and too low in 16. On the same structures the error was 0.30 eV (55%) in rev-vdW-DF2, 0.28 eV (51%) in RPBE. RPBE has no dispersion term, so can put a state that dispersion binds, as it does a large adsorbed molecule, far too high. The methods' agreement is therefore also counted without it."], "members": [{"member": "(001)-2×4 with mixed dimers", "r²SCAN+rVV10": -0.46, "HSE06-D3(BJ)": -0.49, "rev-vdW-DF2": -0.41, "RPBE": -0.51, "ωB97M-V": -0.49}, {"member": "(110)", "r²SCAN+rVV10": -0.37, "HSE06-D3(BJ)": -0.37, "rev-vdW-DF2": -0.33, "RPBE": -0.51, "ωB97M-V": -0.39}, {"member": "(111)A-2×2", "r²SCAN+rVV10": -0.42, "HSE06-D3(BJ)": -0.44, "rev-vdW-DF2": -0.38, "RPBE": -0.51, "ωB97M-V": -0.44}], "agreement": {"margin": 0.03, "all methods but RPBE": {"on_each_member's_sign": {"agree": 3, "disagree": 0}, "on_each_pair's_order": {"agree": 2, "disagree": 0, "too_close_to_tell": 1}}, "all methods": {"on_each_member's_sign": {"agree": 3, "disagree": 0}, "on_each_pair's_order": {"agree": 0, "disagree": 0, "too_close_to_tell": 3}}, "HSE06-D3(BJ) against r²SCAN+rVV10": {"on_each_member's_sign": {"agree": 3, "disagree": 0}, "on_each_pair's_order": {"agree": 3, "disagree": 0}, "mean_difference": -0.0167, "mean_absolute_difference_as_percent_of_the_mean_size": 4.0, "mean_absolute_difference_in_changes_between_members_as_percent_of_their_mean_size": 33.3}, "rev-vdW-DF2 against r²SCAN+rVV10": {"on_each_member's_sign": {"agree": 3, "disagree": 0}, "on_each_pair's_order": {"agree": 2, "disagree": 0, "too_close_to_tell": 1}, "mean_difference": 0.0433, "mean_absolute_difference_as_percent_of_the_mean_size": 10.4, "mean_absolute_difference_in_changes_between_members_as_percent_of_their_mean_size": 11.1}, "ωB97M-V against r²SCAN+rVV10": {"on_each_member's_sign": {"agree": 3, "disagree": 0}, "on_each_pair's_order": {"agree": 3, "disagree": 0}, "mean_difference": -0.0233, "mean_absolute_difference_as_percent_of_the_mean_size": 5.6, "mean_absolute_difference_in_changes_between_members_as_percent_of_their_mean_size": 11.1}, "RPBE against r²SCAN+rVV10": {"on_each_member's_sign": {"agree": 3, "disagree": 0}, "on_each_pair's_order": {"agree": 0, "disagree": 0, "too_close_to_tell": 3}, "mean_difference": -0.0933, "mean_absolute_difference_as_percent_of_the_mean_size": 22.4, "mean_absolute_difference_in_changes_between_members_as_percent_of_their_mean_size": 100.0}}}]}